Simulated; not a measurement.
{"formula": "Sc2PdGe3", "space_group": "Cm", "property": "plasma frequency and Fermi velocity", "method": {"name": "r²SCAN", "program": "The DFT code and BoltzTraP2 26.3.1", "known_error": "In our tests on 28 metals, its plasma frequencies missed the measured ones by 13% in the median and were mostly too high, most of all in the magnets Fe and FeSn, at 1.7 and 2.6 times the measured."}, "notes": ["BoltzTraP2 interpolated the bands from 1414 irreducible k-points. The sums over the Fermi surface are at 300 K, without spin–orbit coupling. The plasma frequency is Drude's, unscreened. All electrons are taken to have one mean free path λ, which isn't calculated. Correlations that make electrons heavier are left out."], "values": {"plasma_frequency_eV": 3.48, "rms_fermi_velocity_1e5_m_per_s": 3.92, "resistivity_times_mean_free_path_1e-16_ohm_m2": 17.1, "lowest_plasma_frequency_eV": 3.21, "highest_plasma_frequency_eV": 3.75, "resistivity_times_mean_free_path_along_best_axis_1e-16_ohm_m2": 15.6, "resistivity_times_mean_free_path_along_worst_axis_1e-16_ohm_m2": 20.9}, "structure": {"cell": {"a": 10.334, "b": 4.043, "c": 6.549, "beta": 128.39}, "sites": [["Sc", "2a", 0, 0, 0], ["Sc", "2a", 0.1456, 0, 0.6537], ["Pd", "2a", 0.4076, 0, 0.2327], ["Ge", "2a", 0.4288, 0, 0.639], ["Ge", "2a", 0.7003, 0, 0.4165], ["Ge", "2a", 0.7365, 0, 0.0435]], "relaxed_in": "r²SCAN", "starting_structure": "a calculated one from the Alexandria database"}, "ground_state": {"method": "r²SCAN", "program": "dft", "energy_above_hull_meV_per_atom": 114, "magnetic_order": "none"}, "notes_on_the_results": {"notes": ["The plasma frequency is 3.75 eV along b, 3.47 at 12° from c and 3.21 at 12° from the normal to the bc plane, with a root mean square of 3.48. On their own k-mesh, these sums have 0.54 states per eV and atom at the Fermi level.", "The resistivity times λ is 15.6 × 10⁻¹⁶ Ω m² at 10° from c, 15.8 along b and 20.9 at 10° from the normal to the bc plane, with a harmonic mean of 17.1."]}, "run_times": {"this_property": ["r²SCAN single point with band energies (6 atoms, 400 k-points, bands at 186 k-points): 38 s on 4 vCPUs (Intel Xeon).", "r²SCAN single point with band energies, 4 runs (6 atoms, 400 k-points): from 12 s (bands at 320 k-points) to 36 s (bands at 514 k-points) on 16 vCPUs, summing to 89 s.", "BoltzTraP2, band interpolation and Boltzmann transport, 3 runs (6 atoms, 4 bands): from 2 s (186 irreducible k-points) to 9 s (1,414 irreducible k-points) on 4 vCPUs (AMD EPYC), summing to 14 s.", "Together these used 27 vCPU-minutes."]}}